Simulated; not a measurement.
{"formula": "NbFeIrGa", "space_group": "F-43m", "property": "Bader charges", "method": {"name": "r²SCAN, with Bader's analysis of the density", "program": "our DFT code", "known_error": "In our tests on over 100 crystals, our DFT code's and VASP's mean charges of an element differed by 0.01 e in the median, and by about 0.3 e at most, in perchlorates, where our DFT code's match a calculation with all the electrons."}, "notes": ["A Bader charge is not an oxidation state: in a salt it's usually smaller, and in an alloy it also counts how the atoms share the space.", "Our own script averages the atoms' charges, and gives any maximum of the density on a bond between two like atoms of a non-metal or metalloid to those atoms.", "Electrons between the atoms, as in an electride, count as an atom's unless the density has a maximum there.", "The values leave out spin–orbit coupling.", "The remaining notes are on the crystal's structure and ground state.", "r²SCAN puts the magnetic metals Cr, Fe and Co too low in energy beside many of their compounds, so one that has been made can seem unstable, most of all where that element is among its competing phases.", "r²SCAN can give a metal moments that are too large, or that the real one lacks, and can choose the wrong order."], "caution": "The crystal's structure or ground state is in some doubt; see the notes after the results.", "values": {"mean_charges_e": {"Nb": 1.27, "Fe": 0.01, "Ir": -1.56, "Ga": 0.29}, "mean_basin_volumes_Å3": {"Nb": 12.7, "Fe": 12.2, "Ir": 20.5, "Ga": 12.4}}, "structure": {"cell": {"a": 6.139}, "sites": [["Nb", "4a", 0, 0, 0], ["Fe", "4c", 0.25, 0.25, 0.25], ["Ir", "4d", 0.75, 0.75, 0.75], ["Ga", "4b", 0.5, 0.5, 0.5]], "relaxed_in": "r²SCAN", "starting_structure": "a calculated one from the Open Quantum Materials Database"}, "ground_state": {"method": "r²SCAN", "program": "our DFT code", "energy_above_hull_meV_per_atom": 72, "magnetic_order": "antiferromagnetic"}, "notes_on_the_results": {"notes": ["The remaining notes are on the crystal's structure and ground state.", "In its magnetic order, a distortion strains the crystal by up to 1.9%, which is averaged out in the structure that is given."]}, "run_times": {"this_property": ["Our DFT code, r²SCAN single point with Bader charges (8 atoms, 720 k-points, spin-polarised): 80 s on 4 vCPUs (AMD EPYC)."]}}